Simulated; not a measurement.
{"formula": "BaIrO5", "space_group": "P-1", "property": "phonon spectrum", "method": {"name": "harmonic phonons by finite displacements in r²SCAN", "program": "Our DFT code for the forces and phonopy 4.13 for the interpolation, with our own scripts for the force constants and sums", "known_error": "In our tests of r²SCAN, 11 of 136 crystals with a measured structure had an imaginary mode, and in 7 crystals whose lowest mode was at 20i to 73i cm⁻¹, VASP's lay within 9 cm⁻¹ of it."}, "notes": ["The zone's boundary is listed only where a wave doubles the cell.", "A negative frequency is an imaginary one.", "Wavevectors q are in the reciprocal axes of the conventional cell.", "The values leave out spin–orbit coupling.", "The remaining notes are on the crystal's structure and ground state.", "r²SCAN can choose the wrong magnetic order, or give one to a crystal that really has none."], "caution": "Some of these results are doubtful; see the notes after them.", "values": {"has_imaginary_modes": null, "highest_frequency_cm-1": 799, "optical_frequencies_at_gamma_cm-1": [61, 75, 81, 90, 97, 99, 104, 107, 117, 142, 145, 178, 194, 201, 203, 224, 253, 300, 309, 312, 324, 362, 377, 378, 409, 451, 462, 480, 520, 536, 573, 674, 676, 704, 728, 737, 750, 762, 795], "frequencies_at_zone_boundary_cm-1": {"q = (1/2, 1/2, 1/2)": [-6, 50, 54, 59, 75, 81, 86, 97, 99, 101, 116, 125, 136, 155, 173, 187, 193, 212, 225, 266, 293, 302, 324, 326, 371, 376, 401, 402, 447, 466, 489, 517, 542, 570, 649, 698, 714, 727, 734, 751, 763, 768], "q = (1/2, 0, 1/2)": [24, 48, 63, 67, 74, 82, 88, 94, 98, 109, 117, 120, 125, 144, 164, 184, 184, 227, 245, 267, 293, 308, 319, 342, 357, 369, 392, 404, 446, 467, 486, 518, 542, 572, 675, 676, 705, 731, 750, 750, 759, 775], "q = (1/2, 1/2, 0)": [24, 51, 55, 73, 74, 82, 90, 100, 103, 106, 115, 132, 137, 152, 169, 183, 184, 191, 242, 265, 291, 318, 319, 341, 371, 372, 390, 416, 446, 464, 485, 517, 538, 576, 673, 694, 724, 726, 735, 747, 767, 772], "q = (0, 0, 1/2)": [41, 48, 52, 62, 75, 87, 89, 92, 94, 105, 106, 111, 132, 146, 184, 186, 196, 243, 243, 259, 302, 310, 310, 338, 363, 368, 388, 402, 451, 463, 478, 521, 543, 577, 678, 679, 718, 719, 724, 762, 775, 787], "q = (0, 1/2, 0)": [44, 56, 57, 66, 74, 83, 85, 87, 93, 106, 113, 127, 148, 161, 176, 187, 193, 226, 244, 254, 301, 313, 319, 342, 370, 371, 382, 412, 450, 461, 482, 520, 536, 580, 676, 704, 715, 720, 738, 744, 757, 796], "q = (0, 1/2, 1/2)": [51, 58, 68, 72, 75, 79, 83, 87, 93, 102, 105, 113, 150, 155, 188, 197, 211, 226, 233, 257, 305, 309, 320, 322, 374, 380, 392, 392, 449, 463, 480, 520, 539, 575, 661, 700, 707, 721, 738, 755, 759, 798], "q = (1/2, 0, 0)": [56, 56, 60, 74, 75, 80, 90, 92, 101, 102, 111, 117, 132, 148, 168, 182, 192, 207, 230, 262, 292, 300, 319, 323, 369, 377, 385, 412, 445, 466, 483, 516, 538, 567, 668, 676, 718, 720, 732, 757, 758, 793]}, "dispersion_cm-1": {"(ζ, 0, 0)": {"ζ = 0": [0, 0, 0, 61, 75, 81, 90, 97, 99, 104, 107, 117, 142, 145, 178, 194, 201, 203, 224, 253, 299, 309, 312, 324, 362, 377, 378, 409, 451, 462, 480, 520, 536, 573, 674, 676, 705, 728, 737, 750, 762, 795], "ζ = 1/4*": [30, 36, 56, 64, 72, 82, 89, 96, 100, 104, 110, 118, 132, 157, 167, 188, 195, 205, 226, 257, 297, 303, 316, 325, 368, 377, 380, 410, 447, 465, 482, 518, 537, 570, 670, 678, 708, 726, 736, 751, 761, 794], "ζ = 1/2": [56, 56, 60, 74, 75, 80, 90, 92, 101, 102, 111, 117, 132, 148, 168, 182, 192, 207, 230, 262, 292, 300, 319, 323, 369, 377, 385, 412, 445, 466, 483, 516, 538, 567, 668, 676, 718, 720, 732, 757, 758, 793]}, "(0, ζ, 0)": {"ζ = 0": [0, 0, 0, 61, 75, 81, 90, 97, 99, 104, 107, 117, 142, 145, 178, 194, 201, 203, 224, 253, 299, 309, 312, 324, 362, 377, 378, 409, 451, 462, 480, 520, 536, 573, 674, 676, 705, 728, 737, 750, 762, 795], "ζ = 1/4*": [26, 33, 52, 67, 73, 74, 88, 94, 97, 106, 110, 122, 143, 155, 185, 187, 192, 212, 238, 253, 304, 311, 313, 330, 366, 372, 382, 410, 451, 462, 481, 520, 536, 577, 673, 689, 711, 726, 734, 749, 761, 795], "ζ = 1/2": [44, 56, 57, 66, 74, 83, 85, 87, 93, 106, 113, 127, 148, 161, 176, 187, 193, 226, 244, 254, 301, 313, 319, 342, 370, 371, 382, 412, 450, 461, 482, 520, 536, 580, 676, 704, 715, 720, 738, 744, 757, 796]}, "(0, 0, ζ)": {"ζ = 0": [0, 0, 0, 61, 75, 81, 90, 97, 99, 104, 107, 117, 142, 145, 178, 194, 201, 203, 224, 253, 299, 309, 312, 324, 362, 377, 378, 409, 451, 462, 480, 520, 536, 573, 674, 676, 705, 728, 737, 750, 762, 795], "ζ = 1/4*": [23, 29, 51, 59, 74, 75, 90, 95, 99, 104, 109, 117, 132, 149, 186, 192, 193, 217, 235, 256, 305, 307, 315, 326, 364, 370, 383, 407, 451, 463, 479, 520, 540, 575, 676, 678, 709, 725, 730, 761, 764, 793], "ζ = 1/2": [41, 48, 52, 62, 75, 87, 89, 92, 94, 105, 106, 111, 132, 146, 184, 186, 196, 243, 243, 259, 302, 310, 310, 338, 363, 368, 388, 402, 451, 463, 478, 521, 543, 577, 678, 679, 718, 719, 724, 762, 775, 787]}}, "density_of_states": {"bin_width_cm-1": 40, "percent_of_modes": [2, 11, 14, 5, 8, 4, 3, 6, 3, 7, 2, 5, 4, 3, 2, 0, 3, 5, 8, 4], "percent_imaginary": "<0.1"}, "mean_frequency_cm-1": null, "zero_point_energy_meV_per_atom": null, "vibrational_entropy_J_per_K_mol_atoms": null, "isochoric_heat_capacity_J_per_K_mol_atoms": null}, "structure": {"cell": {"a": 4.829, "b": 5.958, "c": 6.913, "alpha": 78.86, "beta": 83.51, "gamma": 89.91}, "sites": [["Ba", "2i", 0.1154, 0.2105, 0.1823], ["Ir", "2i", 0.4539, 0.6832, 0.3132], ["O", "2i", 0.1787, 0.7108, 0.1503], ["O", "2i", 0.2614, 0.8355, 0.4815], ["O", "2i", 0.2837, 0.396, 0.4865], ["O", "2i", 0.343, 0.0675, 0.8244], ["O", "2i", 0.3587, 0.5126, 0.8224]], "relaxed_in": "r²SCAN", "starting_structure": "a calculated one from the Alexandria database"}, "ground_state": {"method": "r²SCAN", "program": "our DFT code", "energy_above_hull_meV_per_atom": 127, "magnetic_order": "antiferromagnetic"}, "notes_on_the_results": {"notes": ["The force constants are from frozen waves at 8 distinct wavevectors, on a superlattice that is at least 9 Å across. The softest waves were calculated again with more k-points. One more wave was calculated, where the interpolation was imaginary.", "With so small a gap the electrons are smeared by 0.15 eV, as a metal's are, which can put some of them across it.", "The band gap in r²SCAN is too small for Born charges, so the LO–TO splitting is left out near Γ, and the top of each band of modes may be too low. So may the highest frequency, and any gap between the bands may be too wide or not be real.", "It isn't settled whether any mode is imaginary. The lowest calculated mode is 14i cm⁻¹ at q = (1/2, 1/4, 1/2). That mode's stiffness is within the calculation's noise of zero. It has 38% of its kinetic energy on O, 37% on Ir and 25% on Ba. O moves furthest.", "The sums over the modes don't count as values, since they need every mode to be real, which is in doubt. With every imaginary mode taken as a real one of the same size, the sums over the zone give a mean frequency of 338 cm⁻¹, a zero-point energy of 62.8 meV per atom, and at 298 K an entropy of 24.3 and a heat capacity of 19.3 J/(K·mol of atoms). The lowest gap in the spectrum runs from 247 to 253 cm⁻¹.", "The forces are those of its calculated antiferromagnetic order at 0 K.", "The dispersion's lines are in the reciprocal axes of the conventional cell, and run from Γ up to the wave that doubles the primitive cell. A point with * is interpolated, which is least sure for the lowest branches, and can make a real mode imaginary. On a superlattice under 10 Å across, a low mode with * can be off by half or more, as one was in our test of HfVGe. Here the interpolation may well make the lowest modes too soft. Without the LO–TO splitting, its longitudinal modes may be too low at ζ = 0, and any interpolated point is less sure.", "The remaining notes are on the crystal's structure and ground state.", "In r²SCAN, a gap as narrow as this crystal's is often half the real one, or less."]}, "run_times": {"this_property": ["Our DFT code, r²SCAN single point, 276 runs (spin-polarised): from 30 s (28 atoms, 128 k-points) to 5.8 min (56 atoms, 120 k-points) on 16 vCPUs (AMD EPYC), summing to 8.2 h.", "phonopy, phonon spectrum and thermal properties from given force constants (14 atoms): 2 s on 4 vCPUs (AMD EPYC).", "phonopy, phonon density of states from given force constants (14 atoms): 2 s on 4 vCPUs (AMD EPYC).", "phonopy, phonon dispersion from given force constants (14 atoms): 2 s on 4 vCPUs (AMD EPYC).", "Together these used 131 vCPU-hours."]}}